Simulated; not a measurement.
{"formula": "Cs6HI2Cl3", "space_group": "C2/m", "property": "orbital make-up of the electronic states", "method": {"name": "r²SCAN+rVV10, with Löwdin's projections of the states", "program": "our DFT code", "known_error": "In our tests on 61 crystals, our DFT code and VASP agreed within 0.05 eV on a centre and 1 point on a share nine times in ten, but another choice of orbitals often changes a share by 10 to 60% of itself, and typically moves a centre by 0.1 eV, or by 0.3 for an early metal's d and 0.7 for a metal's p."}, "notes": ["Our DFT code projects the states on free atoms' orbitals, made orthogonal by Löwdin's method, and our own script averages over energy, so counts and shares are approximate.", "A shell's centre is the mean energy of the middle 80% of its filled states, over all its element's atoms, and its marks are the means around their 10% and 90% points. Its count includes its share of the bonds, so a formally empty shell has one too.", "Energies are from the valence-band top, and states are counted down to −12 eV, or −17 for Cs 5p, I 5p and Cl 3p. A shell may have gaps between its marks, so its centre is a mean and needn't be a level. Weight in a distant band can pull a mark far out, and the centre too.", "The shares of the highest filled and the lowest empty state are means over any states that are degenerate with them. Those within 0.3 eV can differ, since a flatter band nearby can outweigh that state.", "The empty d shell of Cs isn't projected on, so the other atoms' shares take in part of that weight.", "These states are calculated without spin–orbit coupling, which would split Cs 5p and I 5p.", "The remaining notes are on the crystal's structure and ground state.", "The gap in r²SCAN+rVV10 is typically 20 to 30% too narrow, by our tests."], "caution": "Some of these results are doubtful; see the notes after them.", "values": {"filled_shells": {"Cs 5p": {"electrons_per_atom": 6.0, "centre_eV": -8.16, "lower_mark_eV": -8.4, "upper_mark_eV": -8.0}, "H 1s": {"electrons_per_atom": 1.6, "centre_eV": -0.07, "lower_mark_eV": -0.2, "upper_mark_eV": 0.0}, "I 5p": {"electrons_per_atom": 5.7, "centre_eV": -1.67, "lower_mark_eV": -2.0, "upper_mark_eV": -1.5}, "Cl 3p": {"electrons_per_atom": 5.8, "centre_eV": -2.55, "lower_mark_eV": -2.7, "upper_mark_eV": -2.3}}, "shares_within_0.3_eV_of_the_valence_band_top_percent": {"H 1s": 79, "Cl 3p": 1, "I 5p": 1, "the rest": 19}, "shares_within_0.3_eV_of_the_conduction_band_bottom_percent": {"H 1s": 1, "I 5p": 1, "the rest": 98}, "shares_of_the_highest_filled_state_percent": {"H 1s": 87, "the rest": 13}, "shares_of_the_lowest_empty_state_percent": {"the rest": 100}}, "structure": {"cell": {"a": 21.947, "b": 5.045, "c": 10.125, "beta": 103.27}, "sites": [["Cs", "4i", 0.1591, 0, 0.6069], ["Cs", "4i", 0.1614, 0, 0.0637], ["Cs", "4i", 0.4923, 0, 0.236], ["H", "2a", 0, 0, 0], ["I", "4i", 0.3339, 0, 0.6625], ["Cl", "2c", 0, 0, 0.5], ["Cl", "4i", 0.3294, 0, 0.1579]], "relaxed_in": "r²SCAN+rVV10", "starting_structure": "a calculated one from the Alexandria database"}, "ground_state": {"method": "r²SCAN+rVV10", "program": "our DFT code", "energy_above_hull_meV_per_atom": 67, "magnetic_order": "none"}, "notes_on_the_results": {"notes": ["The highest energy at which Cs 5p holds most of the states is −7.89 eV, and the next band begins 5.10 eV above that.", "The rest of the states lies in shells that aren't named, such as most elements' outer s, or in no orbital, as between the atoms. At the conduction-band bottom it is so large that the named shells are a poor description. Most metals' empty p shells aren't projected on, so their neighbours' counts and shares take in part of that weight."]}, "run_times": {"this_property": ["Our DFT code, r²SCAN+rVV10 single point with density of states (12 atoms, 75 k-points, 726-point k-mesh for the density of states): 91 s on 16 vCPUs (Intel Xeon)."]}}